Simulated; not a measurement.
{"formula": "La2Pd3Ga9", "space_group": "C2/c", "property": "electric field gradients and quadrupole couplings", "method": {"name": "r²SCAN", "program": "our DFT code", "known_error": "In our tests on 74 crystals, 83 quadrupole couplings of various elements lay typically 10% from the measured ones, and within 25% four times in five, though small ones can be far off."}, "notes": ["The gradients are for atoms at rest. Vzz is the tensor's principal value of largest size. A coupling is the size of eQVzz/h, for the isotope's tabulated quadrupole moment Q (Stone, IAEA, INDC(NDS)-0833, 2021). A site's number counts its element's sites in the structure's order."], "caution": "Some of these results are doubtful; see the notes after them.", "values": {"sites": {"La": {"Vzz_1e21_V_per_m2": 1.51, "asymmetry": 0.2, "isotope": "139La", "quadrupole_coupling_size_MHz": 7.51, "highest_NQR_line_MHz": 1.6}, "Pd1": {"Vzz_1e21_V_per_m2": 1.82, "asymmetry": 0.2, "isotope": "105Pd", "quadrupole_coupling_size_MHz": 29.0, "highest_NQR_line_MHz": 8.64}, "Pd2": {"Vzz_1e21_V_per_m2": 1.71, "asymmetry": 0.96, "isotope": "105Pd", "quadrupole_coupling_size_MHz": 27.3, "highest_NQR_line_MHz": 7.27}, "Ga1": {"Vzz_1e21_V_per_m2": 3.59, "asymmetry": 0.4, "Vzz_axis": "at 81° to its shortest bond (to Pd)", "isotope": "69Ga", "quadrupole_coupling_size_MHz": 14.9, "highest_NQR_line_MHz": 7.62}, "Ga2": {"Vzz_1e21_V_per_m2": 4.59, "asymmetry": 0.2, "Vzz_axis": "at 83° to its shortest bond (to Pd)", "isotope": "69Ga", "quadrupole_coupling_size_MHz": 19.0, "highest_NQR_line_MHz": 9.55}, "Ga3": {"Vzz_1e21_V_per_m2": 3.83, "asymmetry": 0.25, "Vzz_axis": "at 87° to its shortest bond (to Pd)", "isotope": "69Ga", "quadrupole_coupling_size_MHz": 15.8, "highest_NQR_line_MHz": 8.0}, "Ga4": {"Vzz_1e21_V_per_m2": 8.73, "asymmetry": 0.06, "Vzz_axis": "at 81° to its shortest bond (to Pd)", "isotope": "69Ga", "quadrupole_coupling_size_MHz": 36.1, "highest_NQR_line_MHz": 18.1}, "Ga5": {"Vzz_1e21_V_per_m2": 4.03, "asymmetry": 0.21, "Vzz_axis": "at 84° to its shortest bond (to Pd)", "isotope": "69Ga", "quadrupole_coupling_size_MHz": 16.7, "highest_NQR_line_MHz": 8.39}}}, "structure": {"cell": {"a": 13.429, "b": 7.744, "c": 10.709, "beta": 114.27}, "sites": [["La", "8f", 0.1672, 0.0833, 0.2514], ["Pd", "4c", 0.25, 0.25, 0], ["Pd", "8f", 0.0848, 0.2473, 0.5017], ["Ga", "4e", 0, 0.3809, 0.25], ["Ga", "8f", 0.0585, 0.0907, 0.9256], ["Ga", "8f", 0.1004, 0.3183, 0.749], ["Ga", "8f", 0.1021, 0.4174, 0.0622], ["Ga", "8f", 0.2205, 0.4208, 0.4241]], "relaxed_in": "r²SCAN", "starting_structure": "a calculated one from the Alexandria database"}, "ground_state": {"method": "r²SCAN", "program": "our DFT code", "energy_above_hull_meV_per_atom": 52, "magnetic_order": "none"}, "notes_on_the_results": {"notes": ["By Löwdin's projections, Ga2's p orbital along the axis of Vzz holds 0.62 electrons, and the two across it 0.73 each on average; Ga4's p orbital along the axis of Vzz holds 0.53 electrons, and the two across it 0.75 each on average; Ga5's p orbital along the axis of Vzz holds 0.63 electrons, and the two across it 0.73 each on average. These counts move charge from anions to cations, so they compare only between sites with like neighbours, and to about 0.03 electron. In our tests such counts followed large changes of a gradient, but not always those of about 10%.", "The gradient at Pd1 and Pd2 is what is left of large parts that cancel. In our repeats of gradients over 0.3 × 10²¹ V/m² that passed our other checks, our DFT code's and VASP's sizes differed by over a quarter at 3 of 36 sites of Pd and 12 of 55 of Pt.", "At La, Pd1 and Pd2, a coarser mesh of k-points may change the gradient by up to a quarter, or by 0.04 × 10²¹ V/m² where it is small.", "Where the asymmetry is near 1, Vzz's sign and axis say little."]}, "run_times": {"this_property": ["Our DFT code, r²SCAN single point with electric field gradients, 2 runs (28 atoms): 54 s (108 k-points) and 69 s (192 k-points) on 16 vCPUs (Intel Xeon).", "Our DFT code, r²SCAN single point (28 atoms, 200 k-points): 2.6 min on 16 vCPUs (Intel Xeon).", "Together these used 74 vCPU-minutes."]}}